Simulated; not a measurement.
{"formula": "V6CrGe", "space_group": "Amm2", "property": "orbital make-up of the electronic states", "method": {"name": "r²SCAN, with Löwdin's projections of the states", "program": "our DFT code", "known_error": "In our tests on 61 crystals, our DFT code and VASP agreed within 0.05 eV on a centre and 1 point on a share nine times in ten, but another choice of orbitals often changes a share by 10 to 60% of itself, and typically moves a centre by 0.1 eV, or by 0.3 for an early metal's d and 0.7 for a metal's p."}, "notes": ["Our DFT code projects the states on free atoms' orbitals, made orthogonal by Löwdin's method, and our own script averages over energy, so counts and shares are approximate.", "A shell's centre is the mean energy of the middle 80% of its filled states, over all its element's atoms, and its marks are the means around their 10% and 90% points. Its count includes its share of the bonds, so a formally empty shell has one too.", "Energies are from the Fermi level, and states are counted down to −17 eV. A shell may have gaps between its marks, so its centre is a mean and needn't be a level. Weight in a distant band can pull a mark far out, and the centre too.", "Densities of states are of both spins, and are converged to about 5%, except beside narrow peaks and in dips. Those at the Fermi level are averaged over about 0.1 eV, so beside a steep edge they take in its tail.", "The rest of the states lies in shells that aren't named, such as most elements' outer s, or in no orbital, as between the atoms. Most metals' empty p shells aren't projected on, so their neighbours' counts and shares take in part of that weight.", "The remaining notes are on the crystal's structure and ground state.", "r²SCAN puts the magnetic metals Cr, Fe and Co too low in energy beside many of their compounds, so one that has been made can seem unstable, most of all where that element is among its competing phases."], "caution": "The crystal's structure or ground state is in some doubt; see the notes after the results.", "structure": {"cell": {"a": 4.191, "b": 5.91, "c": 8.395}, "sites": [["V", "2a", 0, 0, 0], ["V", "2b", 0.5, 0, 0.2564], ["V", "4d", 0, 0.2348, 0.2564], ["V", "4e", 0.5, 0.2445, 0.5069], ["Cr", "2a", 0, 0, 0.5141], ["Ge", "2b", 0.5, 0, 0.7604]], "relaxed_in": "r²SCAN", "starting_structure": "a calculated one from the Alexandria database"}, "values": {"filled_shells": {"V 3d": {"electrons_per_atom": 4.0, "centre_eV": -1.44, "lower_mark_eV": -3.3, "upper_mark_eV": -0.3}, "Cr 3d": {"electrons_per_atom": 5.2, "centre_eV": -1.53, "lower_mark_eV": -3.1, "upper_mark_eV": -0.4}, "Ge 4s": {"electrons_per_atom": 1.3, "centre_eV": -9.72, "lower_mark_eV": -10.3, "upper_mark_eV": -6.2}, "Ge 4p": {"electrons_per_atom": 3.3, "centre_eV": -3.78, "lower_mark_eV": -5.4, "upper_mark_eV": -1.3}}, "states_at_the_fermi_level_per_eV_per_atom": 1.01, "mean_states_per_eV_per_atom_in_ranges_from_the_fermi_level": {"−1.5 to 0 eV": 1.54, "−0.3 to 0 eV": 1.42, "0 to 0.3 eV": 0.63, "0 to 1.5 eV": 0.73}, "shares_at_the_fermi_level_percent": {"V 3d": 72, "Cr 3d": 11, "Ge 4p": 2, "the rest": 14}, "states_at_the_fermi_level_per_eV_per_atom_of_its_element": {"V 3d": 0.97, "Cr 3d": 0.92, "Ge 4s": 0.036, "Ge 4p": 0.18}}, "ground_state": {"method": "r²SCAN", "program": "our DFT code", "energy_above_hull_meV_per_atom": 66, "magnetic_order": "none"}, "notes_on_the_results": {"notes": ["Within 1.5 eV of the Fermi level the density of states, per eV and atom and averaged over about 0.1 eV, is highest (1.98) at −1.15 eV. It stays above half of that from −1.78 to +0.03 eV, which reaches beyond those 1.5 eV. Within 1.5 eV of the Fermi level it is lowest (0.40) at +0.40 eV.", "The remaining notes are on the crystal's structure and ground state.", "Another structure of this formula, one from Alexandria in space group Pm-3, lies 47 meV per atom below the crystal."]}, "run_times": {"this_property": ["Our DFT code, r²SCAN single point with density of states (8 atoms, 576 k-points, 3,136-point k-mesh for the density of states): 65 s on 16 vCPUs (Intel Xeon)."]}}